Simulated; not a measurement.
{"formula": "BaLa2PtO5", "space_group": "P4/mbm", "property": "point defect", "of": {"defect": "Ba on La's site"}, "method": {"name": "r²SCAN supercell at one k-point, searched from several starting structures in PBEsol, relaxed in VASP, given its energies by single points in our DFT code, corrected for its size, and set against HSE06's band edges", "program": "VASP 6.6.1 for the supercells' structures, with our DFT code for their energies, our DFT code for the band edges and the permittivity, and pydefect 0.10.1 for the correction", "known_error": "This sort of defect wasn't checked systematically, but donors' levels deeper than 0.1 eV were 0.4 eV from measured ones on average, and anion vacancies' 0.6 eV, and localised holes were up to 0.8 eV too deep; formation energies were 0.5 eV off for Schottky and Frenkel pairs, nearly all in halides, and a like calculation of neutral oxygen vacancies was 0.8 eV off. All those tests but the oxygen vacancies' had VASP's energies for the supercells, and not our DFT code's. The cells weren't relaxed again in our DFT code, which would usually change the energies only slightly. A capture's relaxation and emission peak are more sensitive to that."}, "notes": ["Charges from +1 to −1 were calculated, in a supercell of 72 atoms whose images lie 11.4 Å apart. There, at one mean-value k-point, away from Γ, VASP relaxed eight defect structures with PBEsol, and then, with r²SCAN, the best at each charge that the defect held. A relaxation stops, often at its first step in the second functional, once it is predicted to gain under 4 meV more in the first or 8 meV in the second, and that gain is counted. One that runs out of steps may have up to 50 meV left. The size correction (after Kumagai and Oba) uses a static permittivity of 27 to 31 by axis.", "Only the nearest neighbours are listed, so longer bonds may be left out. In such a compound of Pt, HSE06's gap may be too wide as well as too narrow, and the levels' depths err with it. The edges' error also passes into the formation energies of charged states, and of those with a shallow or localised carrier.", "The remaining notes are on the crystal's structure and ground state.", "In our tests on compounds of Rh, Ir, Pd, Pt or Au with oxygen or a halogen, the gap in r²SCAN was typically 30 to 50% narrower than HSE06's, which may itself be too wide.", "With spin–orbit coupling a gap in r²SCAN is usually too narrow, so it needn't be nearer the real one than the gap without."], "caution": "Some of these results are doubtful; see the notes after them.", "structure": {"cell": {"a": 6.908, "c": 5.945}, "sites": [["Ba", "2a", 0, 0, 0], ["La", "4h", 0.1753, 0.6753, 0.5], ["Pt", "2d", 0, 0.5, 0], ["O", "2b", 0, 0, 0.5], ["O", "8k", 0.3586, 0.8586, 0.2464]], "relaxed_in": "r²SCAN", "starting_structure": "a measured one from the Crystallography Open Database"}, "values": {"host_band_gap_eV": 3.67, "stable_charges": [0, -1], "further_charges_may_be_stable": true, "transition_levels": [{"charges": "0/-1", "above_valence_band_eV": 0.59, "below_conduction_band_eV": 3.08, "kind": "hole localised at the defect"}], "formation_energy_with_fermi_level_at_valence_band_top_eV": {"0": 0.6, "-1": 1.19}, "formation_energy_with_fermi_level_in_mid_gap_eV": -0.65, "growth_for_these_energies": {"favours_the_defect": "most", "chemical_potentials_from_elements_at_0_K_eV": {"Ba": -4.22, "La": -7.12}, "in_equilibrium_with": ["solid Ba₅Pt₂O₉ from the Materials Project", "solid Ba₄PtO₆ from the Materials Project"]}, "opposite_growth": {"chemical_potentials_from_elements_at_0_K_eV": {"Ba": -4.54, "La": -6.83}, "in_equilibrium_with": ["elemental Pt", "solid La₄PtO₇ (structure by analogy)", "solid La₂O₃ from the Materials Project"], "adds_to_formation_energy_eV": 0.61}, "unpaired_electrons": {"0": 1, "-1": 0}, "capture_of_a_carrier": {"charge_before": 0, "captures": "electron", "zero_phonon_line_eV": 3.08, "relaxation_energy_eV": 0.66, "mean_phonon_energy_meV": 70, "huang_rhys_factor": 9.4, "classical_barrier_to_nonradiative_capture_eV": 2.24, "emission_peak_if_radiative_eV": 2.42, "emission_width_at_300_K_eV": 0.54}}, "ground_state": {"method": "r²SCAN", "program": "our DFT code", "energy_above_hull_meV_per_atom": 0, "magnetic_order": "none"}, "notes_on_the_results": {"notes": ["Aligned by the mean electrostatic potential, HSE06's valence-band top lies 0.78 eV below r²SCAN's, and its conduction-band bottom 0.19 eV above r²SCAN's, whose gap is 2.70 eV with the supercell's settings. These values leave out spin–orbit coupling, which narrows the ground state's gap by 0.14 eV. Unless it is said below, a deep level stays put while those edges move, so its depth changes by that edge's shift.", "The formation energies and levels are from single points in our DFT code with r²SCAN, at the same k-point, on the structures that VASP relaxed: the perfect cell's and the defect's at charges of 0 and −1, and also as the trapped hole distorts it. The elements' energies are our DFT code's too, as the chemical potentials are. The structures, the spins, the orbitals that decide which states count and the relaxation that follows a capture are VASP's. So are r²SCAN's own gap and band edges above, and the energy by which the perfect crystal traps a carrier, which therefore compares only roughly with the energies here.", "At the level (0/−1) the hole is localised on a single Pt (one with 4 O neighbours). Its energy is taken from the orbital that it empties, in the distorted cell with that orbital filled, since r²SCAN would spread it out, and moves with the valence-band top from r²SCAN to HSE06. It isn't known whether the defect can turn positive, since no starting structure put a second hole into the first one's distortion.", "At a charge of −1, it has 8 O at 2.49 to 2.79 Å, where La had 8 O at 2.34 to 2.67 Å. At a charge of 0 the defect has the localised hole. 62% of its orbital is on one Pt, with 16% in all on two O nearby. The Pt's 4 bonds to O, of 1.98 to 2.02 Å, shorten by 0.05 Å.", "At a charge of 0 the defect can capture an electron from the conduction-band bottom, which frees 3.08 eV. The atoms then move, by 2.0 amu^½ Å in mass-weighted distance, and give 0.66 eV to phonons, so the emission peaks at 2.42 eV. Of that relaxation, 0.28 eV is the correction for the cell's size, mostly for the ions' polarisation beyond it. The motion and its forces are only those within the cell. By the forces that set off that motion, the phonons' mean energy is 70 meV, and so the Huang–Rhys factor is 9.4. That makes the band 0.51 eV wide at half its height in the cold, and 0.54 eV at 300 K. The two states' parabolas cross 2.2 eV up, which is the classical barrier to capture without light. Any error in HSE06's gap passes into these energies. Stiff modes rule the phonons' mean energy, so the Huang–Rhys factor is a lower bound. The electron is taken from its band's edge, though by this method it first traps itself in this crystal, by 0.69 eV, which would lower the zero-phonon line by as much. In our tests in GaN, this method's emission peaks were 0.15 to 0.9 eV too low.", "Much of the conduction-band bottom lies on La, whose 4f levels r²SCAN misplaces, so the defect's levels are less sure than usual.", "By this method a hole also traps itself in the perfect crystal, by 0.37 eV, so no more than the rest of its depth binds it to the defect.", "O₂ is taken as no richer than at 1000 K and 1 bar, and all else is at 0 K. With the Fermi level less than 2.48 eV below the conduction-band bottom its energy is below zero, so it would form until it had pushed the Fermi level back."]}, "run_times": {"this_property": ["Our DFT code, r²SCAN single point, 5 runs: from 10 s (18 atoms, 36 k-points) to 2.0 min (72 atoms, 1 k-point, spin-polarised) on 4 vCPUs, summing to 4.7 min.", "Our DFT code, HSE06 single point with band energies (18 atoms, 36 k-points, bands at 4 k-points): 2.1 min on 16 vCPUs (AMD EPYC).", "Our DFT code, r²SCAN single point with band energies, 2 runs (18 atoms, 5×5×5 k-mesh): 15 s (bands at 4 k-points) and 19 s (bands at 14 k-points) on 4 vCPUs.", "Our DFT code, r²SCAN DFPT Γ-point phonons, permittivity and Born charges with their ground state (18 atoms, 36 k-points, further k-points of its own for the field's response): 43 s on 16 vCPUs (AMD EPYC).", "pydefect, finite-size charge corrections, 16 runs: 2 to 3 s each on 4 vCPUs (AMD EPYC), summing to 38 s.", "Its runs, timed or not, include those on the perfect crystal, and any on an element, but not those behind its hull of competing phases."]}}